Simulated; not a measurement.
{"formula": "BaSrGa4O8", "space_group": "P-31m", "property": "electric field gradients and quadrupole couplings", "method": {"name": "r²SCAN", "program": "dft", "known_error": "In our tests on 74 crystals, 83 quadrupole couplings of various elements lay typically 10% from the measured ones, and within 25% four times in five, though small ones can be far off."}, "notes": ["The gradients are for atoms at rest. Vzz is the tensor's principal value of largest size. A coupling is the size of eQVzz/h, for the isotope's tabulated quadrupole moment Q (Stone, IAEA, INDC(NDS)-0833, 2021). A site's number counts its element's sites in the structure's order.", "The remaining notes are on the crystal's structure and ground state.", "The gap in r²SCAN is typically 20 to 30% too narrow, by our tests."], "values": {"sites": {"Ba": {"Vzz_1e21_V_per_m2": -0.61, "asymmetry": 0.0, "isotope": "137Ba", "quadrupole_coupling_size_MHz": 3.48, "highest_NQR_line_MHz": 1.74}, "Sr": {"Vzz_1e21_V_per_m2": -7.98, "asymmetry": 0.0, "isotope": "87Sr", "quadrupole_coupling_size_MHz": 58.9, "highest_NQR_line_MHz": 9.81}, "Ga": {"Vzz_1e21_V_per_m2": 1.49, "asymmetry": 0.0, "Vzz_axis": "along c (towards a neighbouring O)", "isotope": "69Ga", "quadrupole_coupling_size_MHz": 6.16, "highest_NQR_line_MHz": 3.08}, "O1": {"Vzz_1e21_V_per_m2": 10.0, "asymmetry": 0.0, "isotope": "17O", "quadrupole_coupling_size_MHz": 6.2, "highest_NQR_line_MHz": 1.86}, "O2": {"Vzz_1e21_V_per_m2": 6.73, "asymmetry": 0.74, "isotope": "17O", "quadrupole_coupling_size_MHz": 4.17, "highest_NQR_line_MHz": 1.15}}}, "structure": {"cell": {"a": 5.382, "c": 8.126}, "sites": [["Ba", "1a", 0, 0, 0], ["Sr", "1b", 0, 0, 0.5], ["Ga", "4h", "1/3", "2/3", 0.2246], ["O", "2c", "1/3", "2/3", 0], ["O", "6k", 0.345, 0, 0.2909]], "relaxed_in": "r²SCAN", "starting_structure": "a calculated one from the Open Quantum Materials Database"}, "ground_state": {"method": "r²SCAN", "program": "dft", "energy_above_hull_meV_per_atom": 15, "magnetic_order": "none"}, "notes_on_the_results": {"notes": ["By Löwdin's projections, Ga's p orbital along the axis of Vzz holds 0.43 electrons, and the two across it 0.44 each on average. These counts move charge from anions to cations, so they compare only between sites with like neighbours, and to about 0.03 electron. In our tests an imbalance of under 0.2 electron followed the gradient poorly.", "The remaining notes are on the crystal's structure and ground state.", "The crystal lies 15 meV per atom above another structure of this formula, one from OQMD in space group Imm2."]}, "run_times": {"this_property": ["r²SCAN single point with electric field gradients (14 atoms, 245 k-points): 13 s on 4 vCPUs (AMD EPYC).", "r²SCAN single point (14 atoms, 245 k-points): 14 s on 4 vCPUs (AMD EPYC).", "Together these used 1.8 vCPU-minutes."]}}